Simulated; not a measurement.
{"formula": "Mn3SiS2F6", "space_group": "C2", "property": "effective masses", "method": {"name": "r²SCAN+U without spin–orbit coupling or phonons, as the bare bands' conductivity masses, averaged over each edge's carriers at 300 K", "program": "The DFT code and BoltzTraP2 26.3.1", "known_error": "We have no test on magnets, whose masses depend strongly on the functional and the U."}, "notes": ["A carrier's mass is the harmonic mean over directions.", "The distance to the next band is the least at one k-point, among the states within 0.1 eV of the edge.", "The moments are held in their order, which a real crystal may have lost at 300 K. Another order, even of nearly the same energy, can halve or double a heavy mass.", "These masses can depend strongly on the U, and with the same U two codes differed by a quarter in one of our tests. Real carriers in such a crystal may hop as small polarons, which are left out.", "The remaining notes are on the crystal's structure and ground state.", "In our tests on five chlorides and bromides, the gap in r²SCAN with a U was up to 1.5 eV too narrow. We have tested no fluoride, whose gap may be several eV too narrow.", "r²SCAN+U can choose the wrong magnetic order, or give one to a crystal that really has none."], "structure": {"cell": {"a": 12.773, "b": 6.106, "c": 4.381, "beta": 94.23}, "sites": [["Mn", "2a", 0, 0, 0], ["Mn", "4c", 0.2402, 0.1722, 0.7334], ["Si", "2b", 0, 0.5191, 0.5], ["S", "4c", 0.1829, 0.0309, 0.2181], ["F", "4c", 0.0531, 0.7182, 0.7335], ["F", "4c", 0.0545, 0.3184, 0.7317], ["F", "4c", 0.1086, 0.518, 0.3042]], "relaxed_in": "r²SCAN+U (U = 1.7 eV on Mn)", "starting_structure": "a calculated one from the Open Quantum Materials Database"}, "values": {"electron_mass_mₑ": 0.62, "electron_masses_by_direction_mₑ": {"at 3° from c": 0.37, "along b": 0.88, "at 3° from the normal to the bc plane": 0.99}, "electron_density_of_states_mass_mₑ": 0.63, "effective_density_of_conduction_states_at_300_K_per_cm3": 1.3e+19, "distance_to_the_next_conduction_band_of_its_spin_eV": 0.44, "hole_mass_mₑ": 2.7, "hole_masses_by_direction_mₑ": {"normal to the ab plane": 1.3, "along a": 3.8, "along b": 13}, "hole_density_of_states_mass_mₑ": 3.2, "effective_density_of_valence_states_at_300_K_per_cm3": 1.4e+20, "distance_to_the_next_valence_band_of_its_spin_eV": 0.01}, "ground_state": {"method": "r²SCAN+U", "program": "dft", "energy_above_hull_meV_per_atom": 59, "magnetic_order": "antiferromagnetic"}, "notes_on_the_results": {"notes": ["The magnetic cell is twice as large as the crystal's primitive cell. That folds the bands, so the next band can be the same one, brought from another wavevector.", "The remaining notes are on the crystal's structure and ground state.", "The crystal's relaxation began in space group P-3m1 with 12 atoms in the primitive cell, and didn't keep that symmetry."]}, "run_times": {"this_property": ["r²SCAN+U single point with band energies, 2 runs (24 atoms, 144 k-points, spin-polarised): 1.8 min (bands at 18 k-points) and 4.0 min (bands at 55 k-points) on 4 vCPUs (Intel Xeon).", "r²SCAN+U single point with band energies, 4 runs (24 atoms, 144 k-points, spin-polarised): from 93 s (bands at 145 k-points) to 8.8 min (bands at 320 k-points) on 16 vCPUs (Intel Xeon), summing to 17 min.", "BoltzTraP2, band interpolation and Boltzmann transport (24 atoms, 14 bands, 441 irreducible k-points): 49 s on 4 vCPUs (AMD EPYC).", "Together these used 5.1 vCPU-hours."]}}